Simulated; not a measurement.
{"formula": "Co2MnSi", "space_group": "Fm-3m", "property": "relaxed structure and ground state", "method": {"name": "HSEsol", "program": "dft", "in_general": "The crystal is relaxed with density functional theory in a plane-wave PAW code, using HSEsol, a hybrid of PBEsol with a quarter of exact exchange at short range, with spin. DFT starts from a learned potential's guess (PET-MAD or PET-OMat) where that lies near the starting structure, and from the starting structure too where the guess goes far. A few collinear magnetic orders are tried wherever a moment survives, and the relaxation keeps the starting symmetry unless such an order lowers it. All this is at 0 K, for perfectly ordered crystals, without zero-point energy, spin–orbit coupling, a Hubbard U or long-range dispersion forces. Here r²SCAN relaxes each crystal first and searches its magnetic orders. HSEsol then relaxes it again on a coarser k-mesh, and its energy is corrected to the usual mesh by the change that r²SCAN shows between the two. In HSE06, where we tested it, that leaves an error of about 2 meV per atom in an insulator, and up to 20 in a metal. Where both functionals give a crystal no moments and a gap of over 0.15 eV, and r²SCAN shows that the coarser mesh displaces its structure, that is corrected in the same way.", "caveats": ["In a magnetic alloy or element, HSEsol has several states of the d orbitals, and one of lower symmetry may lie below this one. In our tests in HSE06 one did in four of eight such metals, by 0.04 to 0.21 eV per atom. Opposed spins can themselves lower the symmetry and reach such a state, so the difference between the two orders may be off by as much.", "The hcp Co that was compared keeps the crystal's symmetry. In our tests in HSE06, a state of its d orbitals with lower symmetry lay up to 0.11 eV per atom below that, though still above fcc Co.", "HSEsol keeps HSE06's screening length, which HSE06's authors chose partly by its agreement with 13 solids' measured band gaps."]}, "notes": ["In a magnetic alloy or element, HSEsol has several states of the d orbitals, and one of lower symmetry may lie below this one. In our tests in HSE06 one did in four of eight such metals, by 0.04 to 0.21 eV per atom. Opposed spins can themselves lower the symmetry and reach such a state, so the difference between the two orders may be off by as much.", "HSEsol began from r²SCAN's result, and ran on a coarser k-mesh. Its energy is corrected to the usual mesh by the change that r²SCAN shows between the two, which in a metal leaves it uncertain by 5 to 20 meV per atom.", "The hcp Co that was compared keeps the crystal's symmetry. In our tests in HSE06, a state of its d orbitals with lower symmetry lay up to 0.11 eV per atom below that, though still above fcc Co."], "values": {"volume_Å3_per_atom": 10.66, "density_g_per_cm3": 7.82, "formation_energy_eV_per_atom": -0.433, "band_gap_eV": 0.0, "magnetic_order": "ferromagnetic", "net_spin_moment_μB_per_formula_unit": 5.03, "largest_atomic_spin_moment_μB": 3.33}, "structure": {"cell": {"a": 5.546}, "sites": [["Co", "8c", 0.25, 0.25, 0.25], ["Mn", "4a", 0, 0, 0], ["Si", "4b", 0.5, 0.5, 0.5]], "relaxed_in": "HSEsol", "starting_structure": "a calculated one from the Materials Project", "before_relaxation": {"space_group": "Fm-3m", "cell": {"a": 5.585}, "sites": [["Co", "8c", 0.25, 0.25, 0.25], ["Mn", "4a", 0, 0, 0], ["Si", "4b", 0.5, 0.5, 0.5]]}}, "notes_on_the_results": {"notes": ["Relaxed Co₂MnSi: space group Fm-3m, 4 atoms in the primitive cell, 10.66 Å³ per atom, 7.82 g/cm³", "Neighbours: Co has 4 Mn at 2.40 Å, 4 Si at 2.40 Å and 6 Co at 2.77 Å. Mn has 8 Co at 2.40 Å and 6 Si at 2.77 Å. Si has 8 Co at 2.40 Å and 6 Mn at 2.77 Å. The shortest Mn–Mn distance is 3.92 Å and Si–Si 3.92 Å.", "Formation energy: −0.433 eV per atom, from ferromagnetic fcc Co (space group Fm-3m; HSEsol puts this form 172 meV per atom lower than hcp Co), antiferromagnetic δ-Mn (space group Im-3m, not its usual form) and Si (space group Fd-3m).", "Magnetism: ferromagnetic, with a net moment of 5.03 μB per formula unit (μ₀M = 1.374 T). The moments within atomic spheres, whose radii are about 0.4 of each atom's shortest bond and so grow with it, are Co 1.09, Mn 3.33, Si −0.15 μB. r²SCAN searched the magnetic orders from eight collinear starts, and its best with opposed spins was then relaxed in HSEsol too. In HSEsol that lies 96 meV per Co or Mn atom above parallel spins, give or take 27 on these k-meshes. In r²SCAN itself, the best order with opposed spins lies 182 meV per Co or Mn atom above parallel spins.", "r²SCAN had relaxed the crystal to 10.88 Å³ per atom.", "Band gap (HSEsol): none, so it is a metal."]}, "run_times": {"this_calculation": ["r²SCAN single point, 11 runs (spin-polarised): from 3 s (4 atoms, 6×6×6 k-mesh) to 57 s (16 atoms, 256 k-points, light settings) on 4 vCPUs, summing to 3.1 min.", "r²SCAN single point (8 atoms, 1,323 k-points, spin-polarised): 3 s on one H100 GPU.", "r²SCAN single point (8 atoms, 1,323 k-points, spin-polarised): 7 s on 16 vCPUs (AMD EPYC).", "r²SCAN relaxation, 3 runs (spin-polarised): from 8 s (4 atoms, 1,024 k-points, 5 steps) to 31 s (8 atoms, 490 k-points, 11 steps) on 4 vCPUs, summing to 52 s.", "r²SCAN relaxation, 2 runs (spin-polarised): 6 s (4 atoms, 17×17×17 k-mesh, 4 steps) and 6 s (8 atoms, 500 k-points, 6 steps) on 16 vCPUs (AMD EPYC).", "r²SCAN single point, 3 runs (spin-polarised, light settings): from 11 s (4 atoms, 9×9×9 k-mesh) to 76 s (8 atoms, 512 k-points) on 4 vCPUs, summing to 2.1 min.", "HSEsol single point, 6 runs (spin-polarised): from 24 s (4 atoms, 8×8×8 k-mesh) to 1.9 min (8 atoms, 256 k-points) on 16 vCPUs (AMD EPYC), summing to 5.0 min.", "HSEsol relaxation, 2 runs (spin-polarised): 1.7 min (4 atoms, 8×8×8 k-mesh, 5 steps) and 13 min (8 atoms, 256 k-points, 6 steps) on 16 vCPUs.", "Together these used 5.8 vCPU-hours and 3 s of an H100."]}}